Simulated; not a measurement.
{"formula": "Mg3N2", "space_group": "R-3c", "property": "surface energy and band edges", "of": {"face": "(1 0 -1 1)", "termination": "half a plane of Mg, with N at 0.47 Å, Mg at 0.89 Å and Mg at 1.32 Å beneath it as cut"}, "method": {"name": "r²SCAN on a slab, with HSE06 for the band edges that are marked so", "program": "dft", "known_error": "In our tests on ten faces, ionisation energies were on average 0.4 eV off in HSE06 and 0.8 in r²SCAN, and up to 1.1 and 1.7 too low (MgO), and seven faces' affinities 0.3 and 0.4 eV off on average, and up to 0.9 and 1.2; the surface energy is untested."}, "notes": ["The band edges are the crystal's own, and leave out the face's states in the gap.", "The cut leaves half of one plane on each side, and a face that ends in a whole plane can have very different values.", "The cut breaks 22.3 Mg–N (2.09 to 2.20 Å) bonds per nm², for the two new faces together.", "The slab is bare and stoichiometric. A learned potential (PET-OMat) chose its cut and starting positions, from which r²SCAN relaxed it, with its middle held. A reconstruction may have been missed.", "The remaining notes are on the crystal's structure and ground state.", "The gap in r²SCAN is typically 20 to 30% too narrow, by our tests."], "caution": "Some of these results are doubtful; see the notes after them.", "values": {"surface_energy_J_per_m2": 2.08, "ionisation_energy_eV": 4.63, "electron_affinity_eV": 2.81, "ionisation_energy_hse06_eV": 4.94, "electron_affinity_hse06_eV": 2.63, "gap_at_face_eV": 0.74, "filled_surface_states_above_valence_top_eV": 0.57, "empty_surface_states_below_conduction_bottom_eV": 0.51, "tensile_surface_stress_averaged_over_directions_N_per_m": -0.9, "outer_atoms_move_out_from_slab_middle_A": {"Mg": -0.34}}, "structure": {"cell": {"a": 5.386, "c": 14.277}, "sites": [["Mg", "18e", 0.2988, 0, 0.25], ["N", "12c", 0, 0, 0.1449]], "relaxed_in": "r²SCAN", "starting_structure": "a calculated one from the Alexandria database", "slab": {"atoms": 100, "thickness_A": 22.2, "surface_cell": {"a": 5.39, "b": 10.01, "gamma": 90.0}}}, "ground_state": {"method": "r²SCAN", "program": "dft", "energy_above_hull_meV_per_atom": 56, "magnetic_order": "none"}, "notes_on_the_results": {"notes": ["Relaxing forms new Mg–N bonds of 2.13 Å in place of severed ones.", "It moves N atoms by up to 1.6 Å, so the values are of a face that has rearranged, and may no longer end as it was cut.", "Another cut of this face gives 2.11 J/m².", "The remaining notes are on the crystal's structure and ground state.", "The crystal lies 56 meV per atom above another structure of this formula, one from the Materials Project in space group Ia-3."]}, "run_times": {"this_property": ["The learned potential PET-OMat, first guess at the structure, which DFT may not use (10 atoms): 9 s on 4 vCPUs (Intel Xeon).", "The learned potential PET-OMat, screening and relaxations of candidate slabs, 3 runs (at most 128 atoms): from 63 s (1 face) to 4.0 min (13 faces) on 16 vCPUs, summing to 6.2 min.", "r²SCAN relaxation in a fixed cell, 8 runs (cell with vacuum): from 8 s (30 atoms, 9 k-points, 4 steps) to 64 s (100 atoms, 15 k-points, 4 steps) on 16 vCPUs (AMD EPYC), summing to 2.8 min.", "r²SCAN single point, 9 runs: from 7 s (10 atoms, 96 k-points) to 25 s (20 atoms, 144 k-points) on 4 vCPUs (AMD EPYC), summing to 2.0 min.", "r²SCAN single point, 7 runs (cell with vacuum): from 7 s (50 atoms, 16 k-points) to 58 s (100 atoms, 18 k-points) on 16 vCPUs (AMD EPYC), summing to 2.5 min.", "r²SCAN single point with band energies, 4 runs (cell with vacuum): from 16 s (50 atoms, 16 k-points, bands at 14 k-points) to 1.8 min (100 atoms, 18 k-points, bands at 18 k-points) on 16 vCPUs (AMD EPYC), summing to 3.4 min.", "r²SCAN single point with band energies, 2 runs (10 atoms, bands at 1 k-point): 5 s (108 k-points) and 6 s (4×4×4 k-mesh) on 4 vCPUs (AMD EPYC).", "HSE06 single point with band energies (10 atoms, 108 k-points, bands at 2 k-points): 15 s on 16 vCPUs (AMD EPYC).", "HSE06 single point, 4 runs (cell with vacuum): from 21 s (30 atoms, 9 k-points) to 97 s (60 atoms, 6 k-points) on 16 vCPUs (AMD EPYC), summing to 2.8 min.", "Together these used 4.9 vCPU-hours.", "These runs were for 4 cuts of its faces together."]}}